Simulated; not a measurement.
{"material": "amorphous Zr₀.₆Sm₀.₄O₁.₈ on 4H-SiC", "family": "amorphous insulators on GaN and silicon carbide", "design": {"channel": "4H-SiC", "host": "Zr", "guest": "Sm", "share": 0.4, "nitrogen": 0}, "what": "one periodic stack of partly crystallised Zr₀.₆Sm₀.₄O₁.₈ and 4H-SiC(0001), with two interfaces", "formula": "Sm14Zr21C120H24O75Si120", "method": "Quenched from the melt with the learned potential PET-MAD, and partly relaxed in r²SCAN (our DFT code) with the channel's inner planes held. The barriers use this stack's line-up, HSE06 edges for the channel, and dielectric-dependent PBE0 edges for the vibrating glass. The channel is two mirrored halves, whose backs are capped with hydrogen and face each other across a gap.", "check_against_measurements": {"summary": "Barriers for holes were compared with 18 photoemission values from three groups, mostly of simple oxides on GaN. A change of insulator within one group's values was 0.63 eV off, against 1.03 eV for predicting no change, but among the metal oxides alone it was hardly better than predicting no change. Barriers for electrons failed the same check (1.6 eV off, no better than no change), and oxynitrides, the interface's own dipole and the other properties are unchecked.", "properties": {"barrier for holes": {"bar": "missed, with an error in a change of 0.63 eV, where 0.5 was allowed and predicting no change gives 1.03", "least_change_taken_as_resolved": "0.65 eV"}}, "failed": {"barrier for electrons": "an error in a change of 1.63 eV, against a bar of 0.50 and 1.60 for predicting no change"}}, "known_limit": "Against 12 measured cases on GaN and SiC, ten of this method's conduction edges were within about 0.8 eV, as often high as low. MgO's was about 3 eV too low, and that of an oxide of Al and Ti 1.5 eV too high. So a change in the barrier for electrons between insulators was no better than predicting none. Where our DFT code holds a lanthanide's 4f shell in the core, it uses pslibrary's PAW files with an added f projector. That projector was set by agreement with VASP, so a repeat in VASP isn't wholly independent.", "caveats": ["The learned potential treated Sm as Y. DFT has Sm with its 4f shell in the core, so the edges leave out any 4f levels.", "By our own rule, a cell is partly crystallised if its cations' strongest Bragg peak is over half a perfect crystal's. Glassy ones have 0.15 to 0.4 of it, and some lie between.", "The hybrid's gaps of these glasses can miss those of real films by about 2 eV either way. Silica's is 9.9 eV against a measured 8.9 (Afanas'ev and Stesmans, 2000), and MgO's barriers on GaN are 2.3 eV for holes and 0.1 for electrons, against a measured 1.2 and 2.8 (Supardan and colleagues, 2019)."], "quench_ps": 13.8, "partly_crystallised": true, "strongest_bragg_peak_of_the_cations": 0.622, "barriers_ev": {"electrons": 0.177, "holes": 2.438}, "r2scan_gap_at_one_k_point_ev": 2.687, "largest_force_left_ev_angstrom": 0.378, "structure_from_learned_potential": {"lattice_angstrom": [[9.228, 5.328, 0.0], [-9.228, 5.328, 0.0], [0.0, 0.0, 44.869]], "sites_fractional": [["Si", 0.9935, 0.4955, 0.6123], ["Si", 0.1644, 0.8334, 0.6104], ["Si", 0.9991, 0.0031, 0.6099], ["Si", 0.1634, 0.3343, 0.6118], ["Si", 0.3281, 0.6656, 0.6119], ["Si", 0.3283, 0.1658, 0.6116], ["Si", 0.4948, 0.4986, 0.61], ["Si", 0.6559, 0.8275, 0.6096], ["Si", 0.4948, 0.9975, 0.611], ["Si", 0.662, 0.3325, 0.6115], ["Si", 0.826, 0.6644, 0.6102], ["Si", 0.8288, 0.1628, 0.6122], ["C", 0.1607, 0.6635, 0.5977], ["C", 0.3301, 0.0001, 0.5968], ["C", 0.1648, 0.1691, 0.5967], ["C", 0.3288, 0.5004, 0.5972], ["C", 0.492, 0.8311, 0.5963], ["C", 0.4962, 0.331, 0.5971], ["C", 0.6619, 0.6643, 0.5957], ["C", 0.8286, 0.9976, 0.5973], ["C", 0.6636, 0.1655, 0.598], ["C", 0.8296, 0.4982, 0.5973], ["C", 0.9966, 0.833, 0.5974], ["C", 0.9949, 0.3305, 0.5977], ["Si", 0.1656, 0.6658, 0.5551], ["Si", 0.3329, 0.0001, 0.5548], ["Si", 0.1666, 0.1675, 0.5547], ["Si", 0.3324, 0.5003, 0.555], ["Si", 0.498, 0.8326, 0.5546], ["Si", 0.4994, 0.3326, 0.5549], ["Si", 0.6659, 0.6661, 0.5543], ["Si", 0.8327, 0.0001, 0.5549], ["Si", 0.6663, 0.1666, 0.5552], ["Si", 0.8328, 0.4995, 0.555], ["Si", 0.9994, 0.8332, 0.5548], ["Si", 0.999, 0.3327, 0.5553], ["C", 0.1667, 0.5, 0.5407], ["C", 0.3333, 0.8333, 0.5407], ["C", 0.1667, 1.0, 0.5407], ["C", 0.3333, 0.3333, 0.5407], ["C", 0.5, 0.6667, 0.5407], ["C", 0.5, 0.1667, 0.5407], ["C", 0.6667, 0.5, 0.5407], ["C", 0.8333, 0.8333, 0.5407], ["C", 0.6667, 1.0, 0.5407], ["C", 0.8333, 0.3333, 0.5407], ["C", 0.0, 0.6667, 0.5407], ["C", 0.0, 0.1667, 0.5407], ["Si", 0.1667, 0.5, 0.4985], ["Si", 0.3333, 0.8333, 0.4985], ["Si", 0.1667, 1.0, 0.4985], ["Si", 0.3333, 0.3333, 0.4985], ["Si", 0.5, 0.6667, 0.4985], ["Si", 0.5, 0.1667, 0.4985], ["Si", 0.6667, 0.5, 0.4985], ["Si", 0.8333, 0.8333, 0.4985], ["Si", 0.6667, 1.0, 0.4985], ["Si", 0.8333, 0.3333, 0.4985], ["Si", 0.0, 0.6667, 0.4985], ["Si", 0.0, 0.1667, 0.4985], ["C", 0.1667, 0.6667, 0.4845], ["C", 0.3333, 0.0, 0.4845], ["C", 0.1667, 0.1667, 0.4845], ["C", 0.3333, 0.5, 0.4845], ["C", 0.5, 0.8333, 0.4845], ["C", 0.5, 0.3333, 0.4845], ["C", 0.6667, 0.6667, 0.4845], ["C", 0.8333, 0.0, 0.4845], ["C", 0.6667, 0.1667, 0.4845], ["C", 0.8333, 0.5, 0.4845], ["C", 0.0, 0.8333, 0.4845], ["C", 0.0, 0.3333, 0.4845], ["Si", 0.1667, 0.6667, 0.4424], ["Si", 0.3333, 0.0, 0.4424], ["Si", 0.1667, 0.1667, 0.4424], ["Si", 0.3333, 0.5, 0.4424], ["Si", 0.5, 0.8333, 0.4424], ["Si", 0.5, 0.3333, 0.4424], ["Si", 0.6667, 0.6667, 0.4424], ["Si", 0.8333, 0.0, 0.4424], ["Si", 0.6667, 0.1667, 0.4424], ["Si", 0.8333, 0.5, 0.4424], ["Si", 0.0, 0.8333, 0.4424], ["Si", 0.0, 0.3333, 0.4424], ["C", 1.0, 0.5, 0.4285], ["C", 0.1667, 0.8333, 0.4285], ["C", 0.0, 0.0, 0.4285], ["C", 0.1667, 0.3333, 0.4285], ["C", 0.3333, 0.6667, 0.4285], ["C", 0.3333, 0.1667, 0.4285], ["C", 0.5, 0.5, 0.4285], ["C", 0.6667, 0.8333, 0.4285], ["C", 0.5, 1.0, 0.4285], ["C", 0.6667, 0.3333, 0.4285], ["C", 0.8333, 0.6667, 0.4285], ["C", 0.8333, 0.1667, 0.4285], ["Si", 1.0, 0.5, 0.3863], ["Si", 0.1667, 0.8333, 0.3863], ["Si", 0.0, 0.0, 0.3863], ["Si", 0.1667, 0.3333, 0.3863], ["Si", 0.3333, 0.6667, 0.3863], ["Si", 0.3333, 0.1667, 0.3863], ["Si", 0.5, 0.5, 0.3863], ["Si", 0.6667, 0.8333, 0.3863], ["Si", 0.5, 1.0, 0.3863], ["Si", 0.6667, 0.3333, 0.3863], ["Si", 0.8333, 0.6667, 0.3863], ["Si", 0.8333, 0.1667, 0.3863], ["C", 0.1667, 0.6667, 0.3722], ["C", 0.3333, 0.0, 0.3722], ["C", 0.1667, 0.1667, 0.3722], ["C", 0.3333, 0.5, 0.3722], ["C", 0.5, 0.8333, 0.3722], ["C", 0.5, 0.3333, 0.3722], ["C", 0.6667, 0.6667, 0.3722], ["C", 0.8333, 0.0, 0.3722], ["C", 0.6667, 0.1667, 0.3722], ["C", 0.8333, 0.5, 0.3722], ["C", 0.0, 0.8333, 0.3722], ["C", 0.0, 0.3333, 0.3722], ["H", 0.1667, 0.6667, 0.3484], ["H", 0.3333, 0.0, 0.3484], ["H", 0.1667, 0.1667, 0.3484], ["H", 0.3333, 0.5, 0.3484], ["H", 0.5, 0.8333, 0.3484], ["H", 0.5, 0.3333, 0.3484], ["H", 0.6667, 0.6667, 0.3484], ["H", 0.8333, 0.0, 0.3484], ["H", 0.6667, 0.1667, 0.3484], ["H", 0.8333, 0.5, 0.3484], ["H", 0.0, 0.8333, 0.3484], ["H", 0.0, 0.3333, 0.3484], ["Si", 0.0037, 0.5019, 0.001], ["Si", 0.1723, 0.8335, 0.998], ["Si", 0.0052, 0.0032, 0.9992], ["Si", 0.1751, 0.3382, 0.0002], ["Si", 0.3456, 0.674, 0.0004], ["Si", 0.3397, 0.1694, 0.0003], ["Si", 0.5077, 0.5044, 0.9997], ["Si", 0.6737, 0.8354, 0.0003], ["Si", 0.5054, 0.0043, 0.0], ["Si", 0.6729, 0.338, 0.9991], ["Si", 0.8375, 0.6669, 0.9998], ["Si", 0.8403, 0.169, 0.9993], ["C", 0.1726, 0.6683, 0.0135], ["C", 0.3368, 0.001, 0.0137], ["C", 0.1721, 0.1699, 0.0137], ["C", 0.3405, 0.5036, 0.0139], ["C", 0.509, 0.8396, 0.0143], ["C", 0.5056, 0.3368, 0.0136], ["C", 0.6721, 0.6691, 0.0141], ["C", 0.8383, 0.0022, 0.0139], ["C", 0.6732, 0.1709, 0.0132], ["C", 0.8381, 0.5023, 0.0144], ["C", 0.005, 0.835, 0.0125], ["C", 0.0058, 0.3354, 0.0136], ["Si", 0.1676, 0.6672, 0.0558], ["Si", 0.3335, 0.9998, 0.0558], ["Si", 0.1675, 0.1671, 0.0559], ["Si", 0.3345, 0.5004, 0.0561], ["Si", 0.5017, 0.8346, 0.0562], ["Si", 0.501, 0.334, 0.0559], ["Si", 0.6675, 0.667, 0.0562], ["Si", 0.8339, 0.0003, 0.056], ["Si", 0.6678, 0.1675, 0.0557], ["Si", 0.8339, 0.5004, 0.0562], ["Si", 0.001, 0.8337, 0.0554], ["Si", 0.0008, 0.3335, 0.056], ["C", 0.1667, 0.5, 0.07], ["C", 0.3333, 0.8333, 0.07], ["C", 0.1667, 1.0, 0.07], ["C", 0.3333, 0.3333, 0.07], ["C", 0.5, 0.6667, 0.07], ["C", 0.5, 0.1667, 0.07], ["C", 0.6667, 0.5, 0.07], ["C", 0.8333, 0.8333, 0.07], ["C", 0.6667, 1.0, 0.07], ["C", 0.8333, 0.3333, 0.07], ["C", 0.0, 0.6667, 0.07], ["C", 0.0, 0.1667, 0.07], ["Si", 0.1667, 0.5, 0.1122], ["Si", 0.3333, 0.8333, 0.1122], ["Si", 0.1667, 1.0, 0.1122], ["Si", 0.3333, 0.3333, 0.1122], ["Si", 0.5, 0.6667, 0.1122], ["Si", 0.5, 0.1667, 0.1122], ["Si", 0.6667, 0.5, 0.1122], ["Si", 0.8333, 0.8333, 0.1122], ["Si", 0.6667, 1.0, 0.1122], ["Si", 0.8333, 0.3333, 0.1122], ["Si", 0.0, 0.6667, 0.1122], ["Si", 0.0, 0.1667, 0.1122], ["C", 0.1667, 0.6667, 0.1263], ["C", 0.3333, 0.0, 0.1263], ["C", 0.1667, 0.1667, 0.1263], ["C", 0.3333, 0.5, 0.1263], ["C", 0.5, 0.8333, 0.1263], ["C", 0.5, 0.3333, 0.1263], ["C", 0.6667, 0.6667, 0.1263], ["C", 0.8333, 0.0, 0.1263], ["C", 0.6667, 0.1667, 0.1263], ["C", 0.8333, 0.5, 0.1263], ["C", 0.0, 0.8333, 0.1263], ["C", 0.0, 0.3333, 0.1263], ["Si", 0.1667, 0.6667, 0.1684], ["Si", 0.3333, 0.0, 0.1684], ["Si", 0.1667, 0.1667, 0.1684], ["Si", 0.3333, 0.5, 0.1684], ["Si", 0.5, 0.8333, 0.1684], ["Si", 0.5, 0.3333, 0.1684], ["Si", 0.6667, 0.6667, 0.1684], ["Si", 0.8333, 0.0, 0.1684], ["Si", 0.6667, 0.1667, 0.1684], ["Si", 0.8333, 0.5, 0.1684], ["Si", 0.0, 0.8333, 0.1684], ["Si", 0.0, 0.3333, 0.1684], ["C", 1.0, 0.5, 0.1823], ["C", 0.1667, 0.8333, 0.1823], ["C", 0.0, 0.0, 0.1823], ["C", 0.1667, 0.3333, 0.1823], ["C", 0.3333, 0.6667, 0.1823], ["C", 0.3333, 0.1667, 0.1823], ["C", 0.5, 0.5, 0.1823], ["C", 0.6667, 0.8333, 0.1823], ["C", 0.5, 1.0, 0.1823], ["C", 0.6667, 0.3333, 0.1823], ["C", 0.8333, 0.6667, 0.1823], ["C", 0.8333, 0.1667, 0.1823], ["Si", 1.0, 0.5, 0.2245], ["Si", 0.1667, 0.8333, 0.2245], ["Si", 0.0, 0.0, 0.2245], ["Si", 0.1667, 0.3333, 0.2245], ["Si", 0.3333, 0.6667, 0.2245], ["Si", 0.3333, 0.1667, 0.2245], ["Si", 0.5, 0.5, 0.2245], ["Si", 0.6667, 0.8333, 0.2245], ["Si", 0.5, 1.0, 0.2245], ["Si", 0.6667, 0.3333, 0.2245], ["Si", 0.8333, 0.6667, 0.2245], ["Si", 0.8333, 0.1667, 0.2245], ["C", 0.1667, 0.6667, 0.2385], ["C", 0.3333, 0.0, 0.2385], ["C", 0.1667, 0.1667, 0.2385], ["C", 0.3333, 0.5, 0.2385], ["C", 0.5, 0.8333, 0.2385], ["C", 0.5, 0.3333, 0.2385], ["C", 0.6667, 0.6667, 0.2385], ["C", 0.8333, 0.0, 0.2385], ["C", 0.6667, 0.1667, 0.2385], ["C", 0.8333, 0.5, 0.2385], ["C", 0.0, 0.8333, 0.2385], ["C", 0.0, 0.3333, 0.2385], ["H", 0.1667, 0.6667, 0.2624], ["H", 0.3333, 0.0, 0.2624], ["H", 0.1667, 0.1667, 0.2624], ["H", 0.3333, 0.5, 0.2624], ["H", 0.5, 0.8333, 0.2624], ["H", 0.5, 0.3333, 0.2624], ["H", 0.6667, 0.6667, 0.2624], ["H", 0.8333, 0.0, 0.2624], ["H", 0.6667, 0.1667, 0.2624], ["H", 0.8333, 0.5, 0.2624], ["H", 0.0, 0.8333, 0.2624], ["H", 0.0, 0.3333, 0.2624], ["O", 0.5077, 0.9864, 0.9016], ["O", 0.8197, 0.6276, 0.9073], ["Zr", 0.3397, 0.8461, 0.6766], ["O", 0.4451, 0.2164, 0.8961], ["Zr", 0.6267, 0.001, 0.7418], ["O", 0.0026, 0.9299, 0.8537], ["O", 0.6849, 0.3533, 0.9629], ["O", 0.9953, 0.9748, 0.7636], ["O", 0.4045, 0.85, 0.7247], ["O", 0.4249, 0.0488, 0.8475], ["Zr", 0.4869, 0.3294, 0.7495], ["Zr", 0.3595, 0.6233, 0.7487], ["O", 0.1851, 0.688, 0.85], ["O", 0.7512, 0.2987, 0.9075], ["Zr", 0.1495, 0.4875, 0.8704], ["O", 0.1219, 0.194, 0.7091], ["O", 0.6055, 0.6034, 0.8324], ["Zr", 0.6219, 0.4981, 0.6775], ["O", 0.4939, 0.4947, 0.646], ["Zr", 0.9698, 0.8877, 0.8071], ["O", 0.0069, 0.0178, 0.9631], ["O", 0.8955, 0.4569, 0.7863], ["Sm", 0.8021, 0.9196, 0.6751], ["O", 0.3084, 0.5212, 0.7108], ["O", 0.1602, 0.6659, 0.6943], ["O", 0.3125, 0.1595, 0.6478], ["Sm", 0.6686, 0.9976, 0.9339], ["O", 0.173, 0.6419, 0.7553], ["O", 0.9692, 0.3703, 0.709], ["Sm", 0.7931, 0.9748, 0.8639], ["O", 0.6526, 0.1406, 0.7073], ["Sm", 0.5999, 0.787, 0.8028], ["Zr", 0.5062, 0.622, 0.8695], ["O", 0.807, 0.482, 0.6981], ["Sm", 0.4086, 0.079, 0.7994], ["O", 0.07, 0.405, 0.8292], ["O", 0.1822, 0.8315, 0.9617], ["O", 0.9414, 0.6832, 0.824], ["Zr", 0.8418, 0.4756, 0.9323], ["O", 0.9759, 0.8941, 0.6965], ["Zr", 0.2224, 0.8615, 0.7426], ["O", 0.5177, 0.5132, 0.9626], ["Zr", 0.3797, 0.8576, 0.8691], ["O", 0.217, 0.8921, 0.8896], ["O", 0.6655, 0.3381, 0.6488], ["Zr", 0.159, 0.4788, 0.6801], ["O", 0.3702, 0.1024, 0.7521], ["O", 0.8154, 0.1717, 0.7596], ["O", 0.8158, 0.6574, 0.6467], ["Sm", 0.1943, 0.5591, 0.9368], ["O", 0.6795, 0.8299, 0.9629], ["O", 0.8331, 0.9779, 0.8146], ["O", 0.5429, 0.8219, 0.8493], ["Zr", 0.1638, 0.075, 0.6807], ["Sm", 0.3761, 0.3318, 0.9293], ["Sm", 0.9991, 0.7185, 0.8734], ["O", 0.6905, 0.6854, 0.698], ["O", 0.7465, 0.148, 0.8499], ["Sm", 0.8646, 0.234, 0.8065], ["O", 0.2588, 0.1902, 0.82], ["O", 0.5761, 0.7691, 0.7535], ["O", 0.1749, 0.1347, 0.9115], ["Zr", 0.6823, 0.6729, 0.9335], ["O", 0.1628, 0.3458, 0.6483], ["O", 0.9986, 0.4993, 0.9636], ["Zr", 0.7265, 0.5137, 0.8076], ["O", 0.4901, 0.3494, 0.7063], ["Zr", 0.9888, 0.1418, 0.7442], ["O", 0.3144, 0.6668, 0.6493], ["Zr", 0.0295, 0.1699, 0.9333], ["O", 0.077, 0.2701, 0.7816], ["O", 0.5271, 0.5221, 0.9049], ["O", 0.3391, 0.6576, 0.8915], ["O", 0.716, 0.4029, 0.8455], ["Sm", 0.1164, 0.6297, 0.8036], ["O", 0.8222, 0.1574, 0.6497], ["O", 0.3381, 0.6077, 0.7966], ["O", 0.8672, 0.0895, 0.9053], ["Sm", 0.3355, 0.0035, 0.9331], ["O", 0.5592, 0.3137, 0.7934], ["Sm", 0.9857, 0.7038, 0.6797], ["O", 0.5079, 0.0087, 0.9635], ["O", 0.1817, 0.3464, 0.9627], ["O", 0.3656, 0.6843, 0.9647], ["O", 0.3142, 0.4529, 0.8527], ["O", 0.3792, 0.4261, 0.7662], ["Zr", 0.7863, 0.2879, 0.6789], ["O", 0.7953, 0.9779, 0.7232], ["O", 0.0322, 0.5522, 0.901], ["O", 0.1827, 0.871, 0.7887], ["Zr", 0.2568, 0.3745, 0.8072], ["O", 0.5462, 0.9795, 0.7843], ["O", 0.6365, 0.8167, 0.645], ["Zr", 0.9074, 0.4974, 0.7402], ["O", 0.7143, 0.4976, 0.753], ["O", 0.9862, 0.4843, 0.6495], ["Sm", 0.243, 0.1002, 0.8671], ["O", 0.6708, 0.8011, 0.8999], ["O", 0.1693, 0.8367, 0.6474], ["Sm", 0.8057, 0.7687, 0.7394], ["O", 0.1461, 0.3719, 0.907], ["O", 0.3482, 0.1737, 0.9637], ["O", 0.8259, 0.6528, 0.9632], ["O", 0.7808, 0.7285, 0.7888], ["O", 0.2453, 0.9513, 0.7003], ["O", 0.8502, 0.165, 0.9625], ["Zr", 0.6284, 0.2283, 0.8719], ["O", 0.005, 0.0153, 0.6467], ["O", 0.9919, 0.7132, 0.7354], ["O", 0.4819, 0.9848, 0.6475]]}, "structure_after_r2scan": {"lattice_angstrom": [[9.228, 5.328, 0.0], [-9.228, 5.328, 0.0], [0.0, 0.0, 44.869]], "sites_fractional": [["Si", 0.9951, 0.4964, 0.6107], ["Si", 0.1638, 0.8336, 0.6098], ["Si", 0.9982, 0.0011, 0.6105], ["Si", 0.1641, 0.3339, 0.6112], ["Si", 0.3297, 0.6674, 0.6108], ["Si", 0.3287, 0.1653, 0.6115], ["Si", 0.4954, 0.4991, 0.61], ["Si", 0.6594, 0.8283, 0.61], ["Si", 0.4971, 0.9991, 0.6096], ["Si", 0.6624, 0.3332, 0.6105], ["Si", 0.8258, 0.6615, 0.6096], ["Si", 0.8326, 0.1651, 0.6097], ["C", 0.1621, 0.6649, 0.5971], ["C", 0.3306, 0.0003, 0.5965], ["C", 0.1642, 0.1675, 0.597], ["C", 0.3298, 0.5008, 0.597], ["C", 0.4953, 0.8319, 0.5961], ["C", 0.4958, 0.3312, 0.597], ["C", 0.6622, 0.6643, 0.5958], ["C", 0.83, 0.9973, 0.5968], ["C", 0.665, 0.1668, 0.5971], ["C", 0.8302, 0.4972, 0.5963], ["C", 0.9958, 0.8321, 0.5973], ["C", 0.9981, 0.3324, 0.5964], ["Si", 0.1658, 0.6661, 0.5548], ["Si", 0.3328, 0.0003, 0.5546], ["Si", 0.1664, 0.167, 0.5549], ["Si", 0.3327, 0.5003, 0.5548], ["Si", 0.4988, 0.8326, 0.5544], ["Si", 0.4992, 0.3326, 0.5548], ["Si", 0.6658, 0.6661, 0.5543], ["Si", 0.833, 0.9994, 0.5547], ["Si", 0.6664, 0.1669, 0.5547], ["Si", 0.8328, 0.4992, 0.5545], ["Si", 0.9992, 0.8332, 0.5548], ["Si", 0.9999, 0.3333, 0.5546], ["C", 0.1667, 0.5, 0.5407], ["C", 0.3333, 0.8333, 0.5407], ["C", 0.1667, 1.0, 0.5407], ["C", 0.3333, 0.3333, 0.5407], ["C", 0.5, 0.6667, 0.5407], ["C", 0.5, 0.1667, 0.5407], ["C", 0.6667, 0.5, 0.5407], ["C", 0.8333, 0.8333, 0.5407], ["C", 0.6667, 1.0, 0.5407], ["C", 0.8333, 0.3333, 0.5407], ["C", 0.0, 0.6667, 0.5407], ["C", 0.0, 0.1667, 0.5407], ["Si", 0.1667, 0.5, 0.4985], ["Si", 0.3333, 0.8333, 0.4985], ["Si", 0.1667, 1.0, 0.4985], ["Si", 0.3333, 0.3333, 0.4985], ["Si", 0.5, 0.6667, 0.4985], ["Si", 0.5, 0.1667, 0.4985], ["Si", 0.6667, 0.5, 0.4985], ["Si", 0.8333, 0.8333, 0.4985], ["Si", 0.6667, 1.0, 0.4985], ["Si", 0.8333, 0.3333, 0.4985], ["Si", 0.0, 0.6667, 0.4985], ["Si", 0.0, 0.1667, 0.4985], ["C", 0.1667, 0.6667, 0.4845], ["C", 0.3333, 0.0, 0.4845], ["C", 0.1667, 0.1667, 0.4845], ["C", 0.3333, 0.5, 0.4845], ["C", 0.5, 0.8333, 0.4845], ["C", 0.5, 0.3333, 0.4845], ["C", 0.6667, 0.6667, 0.4845], ["C", 0.8333, 0.0, 0.4845], ["C", 0.6667, 0.1667, 0.4845], ["C", 0.8333, 0.5, 0.4845], ["C", 0.0, 0.8333, 0.4845], ["C", 0.0, 0.3333, 0.4845], ["Si", 0.1667, 0.6667, 0.4424], ["Si", 0.3333, 0.0, 0.4424], ["Si", 0.1667, 0.1667, 0.4424], ["Si", 0.3333, 0.5, 0.4424], ["Si", 0.5, 0.8333, 0.4424], ["Si", 0.5, 0.3333, 0.4424], ["Si", 0.6667, 0.6667, 0.4424], ["Si", 0.8333, 0.0, 0.4424], ["Si", 0.6667, 0.1667, 0.4424], ["Si", 0.8333, 0.5, 0.4424], ["Si", 0.0, 0.8333, 0.4424], ["Si", 0.0, 0.3333, 0.4424], ["C", 1.0, 0.5, 0.4285], ["C", 0.1667, 0.8333, 0.4285], ["C", 0.0, 0.0, 0.4285], ["C", 0.1667, 0.3333, 0.4285], ["C", 0.3333, 0.6667, 0.4285], ["C", 0.3333, 0.1667, 0.4285], ["C", 0.5, 0.5, 0.4285], ["C", 0.6667, 0.8333, 0.4285], ["C", 0.5, 1.0, 0.4285], ["C", 0.6667, 0.3333, 0.4285], ["C", 0.8333, 0.6667, 0.4285], ["C", 0.8333, 0.1667, 0.4285], ["Si", 1.0, 0.5, 0.3863], ["Si", 0.1667, 0.8333, 0.3863], ["Si", 0.0, 0.0, 0.3863], ["Si", 0.1667, 0.3333, 0.3863], ["Si", 0.3333, 0.6667, 0.3863], ["Si", 0.3333, 0.1667, 0.3863], ["Si", 0.5, 0.5, 0.3863], ["Si", 0.6667, 0.8333, 0.3863], ["Si", 0.5, 1.0, 0.3863], ["Si", 0.6667, 0.3333, 0.3863], ["Si", 0.8333, 0.6667, 0.3863], ["Si", 0.8333, 0.1667, 0.3863], ["C", 0.1667, 0.6667, 0.3722], ["C", 0.3333, 0.0, 0.3722], ["C", 0.1667, 0.1667, 0.3722], ["C", 0.3333, 0.5, 0.3722], ["C", 0.5, 0.8333, 0.3722], ["C", 0.5, 0.3333, 0.3722], ["C", 0.6667, 0.6667, 0.3722], ["C", 0.8333, 0.0, 0.3722], ["C", 0.6667, 0.1667, 0.3722], ["C", 0.8333, 0.5, 0.3722], ["C", 0.0, 0.8333, 0.3722], ["C", 0.0, 0.3333, 0.3722], ["H", 0.1667, 0.6667, 0.3484], ["H", 0.3333, 0.0, 0.3484], ["H", 0.1667, 0.1667, 0.3484], ["H", 0.3333, 0.5, 0.3484], ["H", 0.5, 0.8333, 0.3484], ["H", 0.5, 0.3333, 0.3484], ["H", 0.6667, 0.6667, 0.3484], ["H", 0.8333, 0.0, 0.3484], ["H", 0.6667, 0.1667, 0.3484], ["H", 0.8333, 0.5, 0.3484], ["H", 0.0, 0.8333, 0.3484], ["H", 0.0, 0.3333, 0.3484], ["Si", 0.9992, 0.4989, 0.0018], ["Si", 0.166, 0.8275, 0.9995], ["Si", 0.0015, 0.9998, 1.0], ["Si", 0.1705, 0.335, 0.0009], ["Si", 0.3439, 0.6732, 0.0009], ["Si", 0.3364, 0.1684, 0.0007], ["Si", 0.5042, 0.5025, 0.0], ["Si", 0.6707, 0.8341, 0.0008], ["Si", 0.5002, 0.0024, 0.0008], ["Si", 0.6691, 0.3348, 0.9998], ["Si", 0.8335, 0.6647, 0.0003], ["Si", 0.8375, 0.1667, 0.9999], ["C", 0.1698, 0.6646, 0.0141], ["C", 0.3318, 0.9987, 0.014], ["C", 0.1687, 0.1675, 0.014], ["C", 0.3373, 0.5015, 0.014], ["C", 0.5064, 0.8387, 0.0148], ["C", 0.503, 0.3353, 0.0139], ["C", 0.6687, 0.6674, 0.0144], ["C", 0.8358, 0.0004, 0.0143], ["C", 0.6701, 0.1684, 0.0135], ["C", 0.8345, 0.5003, 0.0148], ["C", 0.001, 0.8322, 0.0132], ["C", 0.0024, 0.3334, 0.0141], ["Si", 0.1672, 0.6663, 0.0561], ["Si", 0.3326, 0.9995, 0.056], ["Si", 0.1669, 0.1666, 0.0561], ["Si", 0.334, 0.5, 0.0561], ["Si", 0.5014, 0.8345, 0.0564], ["Si", 0.5006, 0.3338, 0.056], ["Si", 0.6669, 0.6667, 0.0563], ["Si", 0.8334, 0.9999, 0.0561], ["Si", 0.6674, 0.167, 0.0558], ["Si", 0.8333, 0.5, 0.0564], ["Si", 0.0001, 0.8331, 0.0557], ["Si", 0.0002, 0.333, 0.0562], ["C", 0.1667, 0.5, 0.07], ["C", 0.3333, 0.8333, 0.07], ["C", 0.1667, 1.0, 0.07], ["C", 0.3333, 0.3333, 0.07], ["C", 0.5, 0.6667, 0.07], ["C", 0.5, 0.1667, 0.07], ["C", 0.6667, 0.5, 0.07], ["C", 0.8333, 0.8333, 0.07], ["C", 0.6667, 1.0, 0.07], ["C", 0.8333, 0.3333, 0.07], ["C", 0.0, 0.6667, 0.07], ["C", 0.0, 0.1667, 0.07], ["Si", 0.1667, 0.5, 0.1122], ["Si", 0.3333, 0.8333, 0.1122], ["Si", 0.1667, 1.0, 0.1122], ["Si", 0.3333, 0.3333, 0.1122], ["Si", 0.5, 0.6667, 0.1122], ["Si", 0.5, 0.1667, 0.1122], ["Si", 0.6667, 0.5, 0.1122], ["Si", 0.8333, 0.8333, 0.1122], ["Si", 0.6667, 1.0, 0.1122], ["Si", 0.8333, 0.3333, 0.1122], ["Si", 0.0, 0.6667, 0.1122], ["Si", 0.0, 0.1667, 0.1122], ["C", 0.1667, 0.6667, 0.1263], ["C", 0.3333, 0.0, 0.1263], ["C", 0.1667, 0.1667, 0.1263], ["C", 0.3333, 0.5, 0.1263], ["C", 0.5, 0.8333, 0.1263], ["C", 0.5, 0.3333, 0.1263], ["C", 0.6667, 0.6667, 0.1263], ["C", 0.8333, 0.0, 0.1263], ["C", 0.6667, 0.1667, 0.1263], ["C", 0.8333, 0.5, 0.1263], ["C", 0.0, 0.8333, 0.1263], ["C", 0.0, 0.3333, 0.1263], ["Si", 0.1667, 0.6667, 0.1684], ["Si", 0.3333, 0.0, 0.1684], ["Si", 0.1667, 0.1667, 0.1684], ["Si", 0.3333, 0.5, 0.1684], ["Si", 0.5, 0.8333, 0.1684], ["Si", 0.5, 0.3333, 0.1684], ["Si", 0.6667, 0.6667, 0.1684], ["Si", 0.8333, 0.0, 0.1684], ["Si", 0.6667, 0.1667, 0.1684], ["Si", 0.8333, 0.5, 0.1684], ["Si", 0.0, 0.8333, 0.1684], ["Si", 0.0, 0.3333, 0.1684], ["C", 1.0, 0.5, 0.1823], ["C", 0.1667, 0.8333, 0.1823], ["C", 0.0, 0.0, 0.1823], ["C", 0.1667, 0.3333, 0.1823], ["C", 0.3333, 0.6667, 0.1823], ["C", 0.3333, 0.1667, 0.1823], ["C", 0.5, 0.5, 0.1823], ["C", 0.6667, 0.8333, 0.1823], ["C", 0.5, 1.0, 0.1823], ["C", 0.6667, 0.3333, 0.1823], ["C", 0.8333, 0.6667, 0.1823], ["C", 0.8333, 0.1667, 0.1823], ["Si", 1.0, 0.5, 0.2245], ["Si", 0.1667, 0.8333, 0.2245], ["Si", 0.0, 0.0, 0.2245], ["Si", 0.1667, 0.3333, 0.2245], ["Si", 0.3333, 0.6667, 0.2245], ["Si", 0.3333, 0.1667, 0.2245], ["Si", 0.5, 0.5, 0.2245], ["Si", 0.6667, 0.8333, 0.2245], ["Si", 0.5, 1.0, 0.2245], ["Si", 0.6667, 0.3333, 0.2245], ["Si", 0.8333, 0.6667, 0.2245], ["Si", 0.8333, 0.1667, 0.2245], ["C", 0.1667, 0.6667, 0.2385], ["C", 0.3333, 0.0, 0.2385], ["C", 0.1667, 0.1667, 0.2385], ["C", 0.3333, 0.5, 0.2385], ["C", 0.5, 0.8333, 0.2385], ["C", 0.5, 0.3333, 0.2385], ["C", 0.6667, 0.6667, 0.2385], ["C", 0.8333, 0.0, 0.2385], ["C", 0.6667, 0.1667, 0.2385], ["C", 0.8333, 0.5, 0.2385], ["C", 0.0, 0.8333, 0.2385], ["C", 0.0, 0.3333, 0.2385], ["H", 0.1667, 0.6667, 0.2624], ["H", 0.3333, 0.0, 0.2624], ["H", 0.1667, 0.1667, 0.2624], ["H", 0.3333, 0.5, 0.2624], ["H", 0.5, 0.8333, 0.2624], ["H", 0.5, 0.3333, 0.2624], ["H", 0.6667, 0.6667, 0.2624], ["H", 0.8333, 0.0, 0.2624], ["H", 0.6667, 0.1667, 0.2624], ["H", 0.8333, 0.5, 0.2624], ["H", 0.0, 0.8333, 0.2624], ["H", 0.0, 0.3333, 0.2624], ["O", 0.4721, 0.9645, 0.9032], ["O", 0.8042, 0.6146, 0.9093], ["Zr", 0.3409, 0.8568, 0.6736], ["O", 0.4385, 0.2345, 0.888], ["Zr", 0.617, 0.0526, 0.737], ["O", 0.9604, 0.9186, 0.8568], ["O", 0.6774, 0.3453, 0.9635], ["O", 0.0089, 0.984, 0.7649], ["O", 0.4219, 0.8755, 0.7182], ["O", 0.3712, 0.009, 0.8455], ["Zr", 0.5128, 0.3426, 0.7514], ["Zr", 0.338, 0.5518, 0.75], ["O", 0.1596, 0.6556, 0.851], ["O", 0.7271, 0.292, 0.9071], ["Zr", 0.1311, 0.4643, 0.8713], ["O", 0.1412, 0.2146, 0.7103], ["O", 0.6074, 0.609, 0.8344], ["Zr", 0.6222, 0.4961, 0.6769], ["O", 0.4928, 0.4956, 0.6461], ["Zr", 0.9662, 0.9201, 0.8101], ["O", 0.0003, 0.0079, 0.9637], ["O", 0.8972, 0.4708, 0.7882], ["Sm", 0.7926, 0.9625, 0.6774], ["O", 0.3208, 0.5273, 0.7066], ["O", 0.1635, 0.6771, 0.6941], ["O", 0.315, 0.1597, 0.6479], ["Sm", 0.6528, 0.9952, 0.934], ["O", 0.1512, 0.5927, 0.7505], ["O", 0.9834, 0.3743, 0.7045], ["Sm", 0.7703, 0.978, 0.8643], ["O", 0.6839, 0.1203, 0.695], ["Sm", 0.5872, 0.7855, 0.8006], ["Zr", 0.4928, 0.6175, 0.8692], ["O", 0.803, 0.4716, 0.6997], ["Sm", 0.4389, 0.0701, 0.7988], ["O", 0.0454, 0.3569, 0.8318], ["O", 0.164, 0.8102, 0.9634], ["O", 0.9669, 0.7231, 0.8191], ["Zr", 0.8321, 0.4693, 0.934], ["O", 0.9711, 0.9307, 0.7016], ["Zr", 0.2116, 0.8096, 0.736], ["O", 0.513, 0.5122, 0.9629], ["Zr", 0.3513, 0.8408, 0.8705], ["O", 0.1844, 0.8667, 0.8899], ["O", 0.6661, 0.3404, 0.6478], ["Zr", 0.1707, 0.4897, 0.6777], ["O", 0.4764, 0.1386, 0.7484], ["O", 0.7954, 0.2485, 0.751], ["O", 0.8119, 0.6429, 0.6456], ["Sm", 0.1896, 0.5532, 0.9378], ["O", 0.6763, 0.8297, 0.9636], ["O", 0.8255, 0.9975, 0.814], ["O", 0.5164, 0.8116, 0.8488], ["Zr", 0.1663, 0.0874, 0.6809], ["Sm", 0.3652, 0.3313, 0.9279], ["Sm", 0.9641, 0.6899, 0.871], ["O", 0.7168, 0.6874, 0.6958], ["O", 0.695, 0.1496, 0.8458], ["Sm", 0.832, 0.226, 0.8023], ["O", 0.173, 0.1375, 0.8185], ["O", 0.5398, 0.7003, 0.7536], ["O", 0.1651, 0.1119, 0.9145], ["Zr", 0.6746, 0.672, 0.9344], ["O", 0.1643, 0.3438, 0.6478], ["O", 0.9885, 0.4928, 0.9647], ["Zr", 0.7396, 0.5375, 0.8075], ["O", 0.4923, 0.3649, 0.7089], ["Zr", 0.9952, 0.1339, 0.7421], ["O", 0.3168, 0.6733, 0.6481], ["Zr", 0.0207, 0.1609, 0.9347], ["O", 0.054, 0.275, 0.7765], ["O", 0.5263, 0.5271, 0.9043], ["O", 0.3216, 0.64, 0.8914], ["O", 0.7654, 0.4612, 0.8488], ["Sm", 0.1235, 0.6362, 0.8018], ["O", 0.8376, 0.167, 0.6464], ["O", 0.311, 0.5749, 0.797], ["O", 0.865, 0.1019, 0.905], ["Sm", 0.3026, 0.9866, 0.9345], ["O", 0.5661, 0.3242, 0.8004], ["Sm", 0.975, 0.7246, 0.6814], ["O", 0.4942, 0.0066, 0.9645], ["O", 0.1722, 0.3392, 0.9635], ["O", 0.3678, 0.6876, 0.9652], ["O", 0.3034, 0.4355, 0.852], ["O", 0.3508, 0.3773, 0.7682], ["Zr", 0.8094, 0.308, 0.6742], ["O", 0.7795, 0.9866, 0.7324], ["O", 0.0102, 0.5222, 0.9016], ["O", 0.2492, 0.8609, 0.7793], ["Zr", 0.2182, 0.3467, 0.8094], ["O", 0.5966, 0.0031, 0.7833], ["O", 0.6465, 0.8206, 0.6456], ["Zr", 0.9109, 0.4722, 0.7402], ["O", 0.7163, 0.5101, 0.7568], ["O", 0.9884, 0.4833, 0.6478], ["Sm", 0.2156, 0.0802, 0.8671], ["O", 0.6561, 0.8021, 0.901], ["O", 0.167, 0.8386, 0.6466], ["Sm", 0.8015, 0.7678, 0.7408], ["O", 0.1537, 0.3581, 0.9078], ["O", 0.3432, 0.1752, 0.9644], ["O", 0.8189, 0.6482, 0.9637], ["O", 0.7757, 0.7448, 0.7913], ["O", 0.23, 0.9497, 0.7], ["O", 0.8488, 0.163, 0.9632], ["Zr", 0.6304, 0.2686, 0.8698], ["O", 0.0011, 0.0074, 0.6477], ["O", 0.9879, 0.7044, 0.7353], ["O", 0.4881, 0.9919, 0.646]]}, "definitions": "The barrier for holes is the channel's valence edge less the insulator's, and that for electrons is the insulator's conduction edge less the channel's. By our own rule, the glass's valence edge passes over one filled level for every 20 anions, which in oxides usually puts it 0.2 to 0.7 eV under the highest, and with nitrogen can put it further. Its conduction edge passes over up to as many empty levels that are spread over fewer than ten atoms.", "run_times": ["r²SCAN and HSE06 on the channel's crystal in our DFT code (8 atoms): 8 s on 16 vCPUs (Intel Xeon).", "melt, quench and vibrations of the glass with PET-MAD, 6 runs (98 atoms): 1,006 to 2,335 s each on 4 vCPUs (AMD EPYC, Intel Xeon).", "r²SCAN relaxation of the glass in our DFT code, 6 runs (98 atoms): 217 to 814 s each on 16 vCPUs (Intel Xeon).", "levels of the glass in our DFT code, once with HSE06 and twice with dielectric-dependent PBE0, 6 runs (98 atoms): 356 to 635 s each on 16 vCPUs (Intel Xeon).", "melt and quench of the insulator on the channel with PET-MAD, 10 runs (278 atoms): 809 to 1,934 s each on 16 vCPUs (AMD EPYC, Intel Xeon).", "r²SCAN relaxation of the stack in our DFT code, 10 runs (374 atoms): 261 to 964 s each on 16 vCPUs (Intel Xeon)."]}